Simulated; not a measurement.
{"formula": "Hf3AlCN", "space_group": "P-3m1", "property": "optical response and colour of a metal", "method": {"name": "r²SCAN", "program": "dft", "known_error": "In our tests on 21 metals, its reflectance near 633 nm missed the measured one by 4 percentage points in the median, but by 19 to 28 in copper, TiN and AuAl₂, and in an earlier test by 38 in VN."}, "notes": ["The spectrum is that of independent particles, without local fields or spin–orbit coupling. The free electrons' damping isn't calculated, but taken as 0.1 eV. The transitions between bands are smeared by 0.1 eV, and their lifetimes, which would smooth peaks and dips, are left out.", "A reflectance is a flat surface's at normal incidence, and the colour is that of its mirror reflection in daylight. They and ε are means over polarisations. The film is free-standing and has that mean ε, and the sunlight is AM1.5G. The sphere is far smaller than the wavelength, and a value for a range is a mean over photon energy. The dip is the lowest clear local minimum from 390 to 750 nm, and its place is only rough.", "The lowest plasmon is taken as the first energy at which ε₁ rises through zero with an ε₂ under 2, or under 5 if that zero is sharp. The strongest peak of energy loss can lie far higher. Over 8 eV ε₁ often grazes zero, so the plasmon can be many eV wide, and another zero could have counted. Its energy hasn't been tested against measurement."], "structure": {"cell": {"a": 3.238, "c": 19.482}, "sites": [["Hf", "1a", 0, 0, 0], ["Hf", "1b", 0, 0, 0.5], ["Hf", "2d", "1/3", "2/3", 0.1319], ["Hf", "2d", "1/3", "2/3", 0.3675], ["Al", "2c", 0, 0, 0.2474], ["C", "2d", "1/3", "2/3", 0.5713], ["N", "2d", "1/3", "2/3", 0.9347]], "relaxed_in": "r²SCAN", "starting_structure": "a calculated one from the Open Quantum Materials Database"}, "values": {"unscreened_plasma_energy_of_free_electrons_eV": 3.08, "least_unscreened_plasma_energy_over_polarisations_eV": 1.86, "polarisation_of_plasmon_and_onset": "across c", "lowest_plasmon_eV": 17.87, "interband_onset_eV": null, "reflectance_percent": {"450 nm": 44, "550 nm": 55, "633 nm": 55, "650 nm": 54}, "permittivity_at_633_nm": {"ε1": 4.4, "ε2": 26}, "dip_in_reflectance": {"wavelength_nm": 440, "reflectance_percent": 44}, "interband_ε2": {"0.5 eV": 42, "0.75 eV": 34, "1 eV": 27, "1.25 eV": 22, "1.5 eV": 20, "2 eV": 26, "3 eV": 14, "5 eV": 7.1}, "colour_CIELAB": {"L*": 79, "a*": -2, "b*": 9, "C*": 9}, "sunlight_absorbed_by_an_opaque_piece_percent": 46, "daylight_through_a_10_nm_film_percent": 22, "width_of_hyperbolic_range_eV": 0.0, "absorption_of_a_small_sphere_in_water_um2_per_um3": {"400 to 700 nm": 15, "700 to 1350 nm": 5.5}, "mean_interband_ε2_from_800_to_2500_nm": 29}, "ground_state": {"method": "r²SCAN", "program": "dft", "energy_above_hull_meV_per_atom": 65, "magnetic_order": "none"}, "notes_on_the_results": {"notes": ["The free electrons' plasma energy is 3.08 eV (3.5 across c and 1.9 along c). The plasmon is given for light polarised across c, where the crystal conducts best. That polarisation's ε₁ first rises through zero at 0.78 eV, but with an ε₂ of 38 that is too damped to count as a plasmon. The lowest zero that is sharp, or has little loss, is the plasmon at 17.87 eV.", "Up to 8 eV, the mean ε₂ of the transitions between bands has a local peak of 26 at 2.0 eV. For light polarised across c, the ε₂ of the transitions between bands is already over 1 at 0.3 eV, the lowest energy that is looked at, so no onset is given. A clear window, in which it stays under 1 just above the plasmon, is looked for only where the plasmon lies under 5 eV.", "At 633 nm, depending on the polarisation, it reflects 53% across c and 61% along c, a contrast of 8 points.", "The absorption of a small sphere of it in water has no strong, clear peak between 0.5 and 5 eV, but rises to 55 μm² per μm³ by 5 eV. The sphere's plasmon needs ε₁ near −3.5 and a small ε₂.", "From 0.81 eV to 1.28 eV, ε₁ is negative for one polarisation and positive for another, and that is the widest of several such stretches. But to count as hyperbolic it has to be larger in size than ε₂ in both, and no such range is 0.05 eV wide. Within that stretch it comes nearest at 0.92 eV, where ε is −3.0 + 34i across c and 3.4 + 30i along c."]}, "run_times": {"this_property": ["r²SCAN single point with independent-particle optics (12 atoms, 441 k-points, 176 bands, k·p interpolation between the k-points): 2.5 min on 4 vCPUs (AMD EPYC)."]}}